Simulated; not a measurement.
{"formula": "K2NaBP2", "space_group": "C2/m", "property": "electric field gradients and quadrupole couplings", "method": {"name": "r²SCAN+rVV10", "program": "dft", "known_error": "In our tests on 74 crystals, 83 quadrupole couplings of various elements lay typically 10% from the measured ones, and within 25% four times in five, though small ones can be far off."}, "notes": ["The gradients are for atoms at rest. Vzz is the tensor's principal value of largest size. A coupling is the size of eQVzz/h, for the isotope's tabulated quadrupole moment Q (Stone, IAEA, INDC(NDS)-0833, 2021). A site's number counts its element's sites in the structure's order.", "The remaining notes are on the crystal's structure and ground state.", "The gap in r²SCAN+rVV10 is typically 20 to 30% too narrow, by our tests."], "caution": "Some of these results are doubtful; see the notes after them.", "values": {"sites": {"K1": {"Vzz_1e21_V_per_m2": -0.78, "asymmetry": 0.22, "isotope": "39K", "quadrupole_coupling_size_MHz": 1.14, "highest_NQR_line_MHz": 0.575}, "K2": {"Vzz_1e21_V_per_m2": 2.42, "asymmetry": 0.3, "isotope": "39K", "quadrupole_coupling_size_MHz": 3.53, "highest_NQR_line_MHz": 1.79}, "Na": {"Vzz_1e21_V_per_m2": 0.45, "asymmetry": 0.88, "isotope": "23Na", "quadrupole_coupling_size_MHz": 1.14, "highest_NQR_line_MHz": 0.64}, "B1": {"Vzz_1e21_V_per_m2": -2.99, "asymmetry": 0.04, "Vzz_axis": "towards a neighbouring P", "isotope": "11B", "quadrupole_coupling_size_MHz": 2.94, "highest_NQR_line_MHz": 1.47}, "B2": {"Vzz_1e21_V_per_m2": -3.0, "asymmetry": 0.09, "Vzz_axis": "towards a neighbouring P", "isotope": "11B", "quadrupole_coupling_size_MHz": 2.94, "highest_NQR_line_MHz": 1.47}, "P1": {"Vzz_1e21_V_per_m2": -1.45, "asymmetry": 0.38}, "P2": {"Vzz_1e21_V_per_m2": -1.06, "asymmetry": 0.86}}}, "structure": {"cell": {"a": 12.406, "b": 4.959, "c": 12.019, "beta": 120.44}, "sites": [["K", "4i", 0.3234, 0, 0.4086], ["K", "4i", 0.4844, 0, 0.8227], ["Na", "4i", 0.2022, 0, 0.8669], ["B", "2a", 0, 0, 0], ["B", "2c", 0, 0, 0.5], ["P", "4i", 0.0323, 0, 0.3722], ["P", "4i", 0.1654, 0, 0.0896]], "relaxed_in": "r²SCAN+rVV10", "starting_structure": "a measured one from the Crystallography Open Database"}, "ground_state": {"method": "r²SCAN+rVV10", "program": "dft", "energy_above_hull_meV_per_atom": 0, "magnetic_order": "none"}, "notes_on_the_results": {"notes": ["By Löwdin's projections, B1's p orbital along the axis of Vzz holds 1.00 electrons, and the two across it 0.77 each on average; B2's p orbital along the axis of Vzz holds 1.00 electrons, and the two across it 0.79 each on average. These counts move charge from anions to cations, so they compare only between sites with like neighbours, and to about 0.03 electron. In our tests such counts followed large changes of a gradient, but not always those of about 10%.", "Where the asymmetry is near 1, Vzz's sign and axis say little."]}, "run_times": {"this_property": ["r²SCAN+rVV10 single point with electric field gradients (12 atoms, 144 k-points): 7 s on 16 vCPUs (AMD EPYC).", "r²SCAN+rVV10 single point (12 atoms, 144 k-points): 7 s on 16 vCPUs (AMD EPYC).", "Together these used 3.7 vCPU-minutes."]}}